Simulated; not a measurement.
{"material": "amorphous Al₀.₇Si₀.₃O₁.₂N₀.₃ on monolayer WSe₂", "family": "amorphous insulators on monolayer channels", "design": {"channel": "WSe2", "host": "Al", "guest": "Si", "share": 0.3, "nitrogen": 0.2}, "what": "one periodic stack of amorphous Al₀.₇Si₀.₃O₁.₂N₀.₃ and monolayer WSe₂, with two interfaces", "formula": "Al42W12H8N18O76Se24Si18", "method": "A stack is periodic, with one perfect trigonal prismatic sheet of 12 formula units between the two faces of a film of the insulator. The film was melted and quenched alone by the learned potential PET-MAD, with every mass set to 25 u, and four hydrogens on each face, which extra anions balance (two H₂O in an oxide). Restraints kept it within 21 Å, the anions apart, and each hydrogen on an anion near its face. That potential, with D3's dispersion, laid the sheet on the film and set the stack's height. Then r²SCAN+rVV10 relaxed its atoms for up to about eight steps at Γ, and r²SCAN at one other k-point lined up the sheet and the film's middle by the potentials at their atoms. The insulator's edges are medians over 6 cells of the glass alone, which PET-MAD quenched and r²SCAN relaxed. They are from PBE0 with 1/ε∞ of exact exchange, in one snapshot of PET-MAD's zero-point and 300 K vibrations. The sheet is cut from the 2H crystal, as r²SCAN+rVV10 relaxes that. Its edges are the free sheet's in HSE06, each moved as spin–orbit coupling moves r²SCAN's. The code is our DFT code, but for the crystal, the spin–orbit shifts and the glass's ε∞, which are VASP's.", "check_against_measurements": {"summary": "This method failed its check, against 20 barriers for holes by photoemission on MoS₂ and WS₂ of one or more layers. A change of insulator was 1.31 eV off (root mean square), where 0.5 was allowed and predicting no change gives 1.28. The values were 1.0 eV off, and the worst, one each of TiO₂ and ZnO, 2.5 eV. Three changes of channel on silica were 0.95 eV off, against 0.57. Six conduction edges by internal photoemission were from 0.4 eV too low to 1.4 eV too high. These figures are from before hydrogen was tethered to the anions in the melt. The channel's gap, which the barrier for electrons subtracts, is unchecked, as are the density, the permittivity and the bonds.", "properties": {}}, "caveats": ["The barriers rest on the dipoles of the film's faces, which the potential and the assumed amount of hydrogen set, and the standard errors leave that out. The potential feels no long-range field, and nothing keeps a film unpolarised. So a stack's barriers are for the film's middle, between faces whose own can differ by 2 eV. An insulator that is grown on a sheet may meet it quite differently, and its screening of the sheet's gap isn't included.", "A stack has a gap if r²SCAN gives it over 0.3 eV at its one k-point. The others are averaged in, and the mean is unsound if they are the majority.", "By our own rule, a cell is partly crystallised if its cations' strongest Bragg peak is over half a perfect crystal's. Glassy ones have 0.15 to 0.4 of it, and some lie between.", "The hybrid's gaps of these glasses can miss those of real films by about 2 eV either way. Silica's is 9.9 eV against a measured 8.9 (Afanas'ev and Stesmans, 2000).", "The quick quench leaves defects in some films, such as molecules of water, or silicon with under four anions."], "this_stack": {"electron_barrier_ev": 0.255, "hole_barrier_ev": 4.446, "r2scan_gap_at_one_k_point_ev": 2.017}, "mean_of_all_stacks": {"electron_barrier_ev": 1.328, "hole_barrier_ev": 3.376, "percent_with_a_gap": 93.75}, "partly_crystallised": false, "strongest_bragg_peak_of_the_cations": 0.178, "closest_pair_across_without_hydrogen": {"atoms": "Se–O", "angstrom": 2.86}, "hydrogens_on_no_anion": 0, "oxygens_with_two_or_more_hydrogens": 1, "silicons_with_under_four_anions": 0, "quench_ps": 14.4, "structure_from_learned_potential": {"lattice_angstrom": [[11.424, 0.0, 0.0], [-5.712, 9.894, 0.0], [0.0, 0.0, 26.463]], "sites_fractional": [["W", 0.1548, 0.6823, 0.0615], ["Se", 0.8224, 0.351, 0.9977], ["Se", 0.8207, 0.3487, 0.1237], ["W", 0.322, 0.0164, 0.0612], ["Se", 0.9887, 0.6827, 0.9984], ["Se", 0.988, 0.6834, 0.1239], ["W", 0.1549, 0.1831, 0.0612], ["Se", 0.8211, 0.8488, 0.9981], ["Se", 0.822, 0.8513, 0.1232], ["W", 0.3203, 0.5153, 0.0617], ["Se", 0.9887, 0.1832, 0.9981], ["Se", 0.9873, 0.1822, 0.1237], ["W", 0.4873, 0.849, 0.0612], ["Se", 0.1554, 0.5166, 0.9983], ["Se", 0.1539, 0.5154, 0.1245], ["W", 0.4889, 0.3501, 0.0616], ["Se", 0.1555, 0.0164, 0.9984], ["Se", 0.1555, 0.0167, 0.124], ["W", 0.6556, 0.6823, 0.0617], ["Se", 0.3221, 0.3497, 0.9987], ["Se", 0.3212, 0.349, 0.124], ["W", 0.821, 0.0165, 0.0604], ["Se", 0.4881, 0.6804, 0.9998], ["Se", 0.4881, 0.6828, 0.1244], ["W", 0.6552, 0.1835, 0.06], ["Se", 0.321, 0.8491, 0.9985], ["Se", 0.3216, 0.8497, 0.1244], ["W", 0.8215, 0.5162, 0.0612], ["Se", 0.4877, 0.184, 0.9983], ["Se", 0.49, 0.1826, 0.1233], ["W", 0.9883, 0.8497, 0.061], ["Se", 0.6552, 0.5163, 0.9986], ["Se", 0.6551, 0.5158, 0.1247], ["W", 0.9881, 0.3499, 0.061], ["Se", 0.6536, 0.0154, 0.9977], ["Se", 0.6543, 0.0171, 0.1227], ["O", 0.8263, 0.9699, 0.7603], ["O", 0.1559, 0.4528, 0.6706], ["Al", 0.5258, 0.5877, 0.6217], ["O", 0.349, 0.5103, 0.3054], ["O", 0.142, 0.2866, 0.6008], ["O", 0.9663, 0.2674, 0.5238], ["Si", 0.7966, 0.7292, 0.2812], ["Al", 0.4923, 0.6144, 0.4381], ["Al", 0.8604, 0.5117, 0.4542], ["O", 0.3744, 0.2224, 0.2116], ["O", 0.6888, 0.4541, 0.8788], ["O", 0.8402, 0.0198, 0.5853], ["O", 0.6717, 0.114, 0.5453], ["Al", 0.0931, 0.7555, 0.6208], ["O", 0.7327, 0.5312, 0.5274], ["O", 0.0095, 0.8219, 0.654], ["O", 0.7395, 0.0154, 0.2298], ["O", 0.8209, 0.744, 0.7257], ["O", 0.1584, 0.2426, 0.3601], ["Al", 0.0528, 0.8705, 0.4322], ["O", 0.2779, 0.179, 0.6804], ["O", 0.421, 0.8634, 0.5291], ["N", 0.1848, 0.5628, 0.5718], ["O", 0.8736, 0.8459, 0.4397], ["Al", 0.5039, 0.95, 0.8607], ["N", 0.6489, 0.276, 0.8017], ["N", 0.5419, 0.9641, 0.7947], ["Si", 0.2283, 0.5942, 0.6346], ["Al", 0.9335, 0.133, 0.7494], ["Al", 0.2744, 0.68, 0.4257], ["Si", 0.9254, 0.5634, 0.7537], ["O", 0.5205, 0.0611, 0.4563], ["O", 0.0677, 0.2866, 0.7853], ["Al", 0.5204, 0.1717, 0.3299], ["Al", 0.5061, 0.8307, 0.6334], ["N", 0.3779, 0.0016, 0.3227], ["N", 0.3427, 0.4253, 0.7345], ["O", 0.5901, 0.2971, 0.2837], ["O", 0.8133, 0.7804, 0.5486], ["Si", 0.1234, 0.1697, 0.3058], ["O", 0.9638, 0.6397, 0.5798], ["O", 0.0679, 0.9748, 0.7374], ["Al", 0.9397, 0.4252, 0.3454], ["O", 0.8183, 0.5138, 0.7079], ["O", 0.966, 0.0757, 0.2944], ["Al", 0.9589, 0.3493, 0.4581], ["Al", 0.1654, 0.3741, 0.7317], ["N", 0.3996, 0.4453, 0.411], ["Si", 0.4764, 0.8263, 0.7587], ["O", 0.6256, 0.6124, 0.4692], ["O", 0.9529, 0.4678, 0.4115], ["O", 0.0053, 0.4802, 0.7611], ["Si", 0.6532, 0.8533, 0.3542], ["O", 0.6076, 0.5358, 0.7717], ["O", 0.4578, 0.4965, 0.5544], ["Al", 0.947, 0.3386, 0.8003], ["O", 0.0778, 0.5568, 0.3114], ["N", 0.9182, 0.3085, 0.6148], ["Si", 0.7445, 0.8796, 0.5567], ["N", 0.8769, 0.3544, 0.8593], ["O", 0.9302, 0.2732, 0.3449], ["Al", 0.6544, 0.1354, 0.7713], ["Si", 0.3826, 0.335, 0.6902], ["O", 0.0345, 0.2198, 0.6946], ["O", 0.2333, 0.0088, 0.4585], ["Al", 0.6924, 0.5559, 0.6976], ["Al", 0.8019, 0.7088, 0.4848], ["Si", 0.0455, 0.3004, 0.6415], ["O", 0.3082, 0.7375, 0.7549], ["O", 0.6146, 0.7868, 0.5968], ["O", 0.7365, 0.7465, 0.8339], ["Al", 0.3268, 0.1504, 0.5007], ["Al", 0.2431, 0.0667, 0.7314], ["Al", 0.0077, 0.4214, 0.5606], ["Si", 0.8255, 0.9606, 0.4491], ["Si", 0.4925, 0.5671, 0.7465], ["O", 0.7988, 0.2117, 0.4405], ["O", 0.462, 0.1929, 0.3939], ["O", 0.5217, 0.8822, 0.6993], ["Al", 0.5298, 0.2616, 0.754], ["N", 0.5951, 0.468, 0.3527], ["Al", 0.6421, 0.2158, 0.4272], ["Al", 0.8259, 0.1626, 0.5707], ["Si", 0.2042, 0.7664, 0.7213], ["O", 0.227, 0.5438, 0.3837], ["O", 0.5244, 0.5526, 0.8643], ["Al", 0.2477, 0.5836, 0.3167], ["Al", 0.562, 0.4684, 0.5117], ["O", 0.7234, 0.8157, 0.3064], ["O", 0.6918, 0.3906, 0.437], ["Si", 0.2053, 0.9462, 0.3174], ["Al", 0.5157, 0.3674, 0.4115], ["O", 0.6869, 0.5805, 0.6277], ["O", 0.9461, 0.4704, 0.5062], ["N", 0.7634, 0.9768, 0.3929], ["Al", 0.0829, 0.2209, 0.4979], ["O", 0.3967, 0.4064, 0.6351], ["O", 0.2907, 0.9372, 0.7126], ["O", 0.5388, 0.3701, 0.7018], ["O", 0.1345, 0.8148, 0.2818], ["O", 0.386, 0.6546, 0.4709], ["Al", 0.306, 0.6811, 0.5228], ["Si", 0.7568, 0.3922, 0.8418], ["Al", 0.4731, 0.5241, 0.3467], ["O", 0.5661, 0.6195, 0.6909], ["O", 0.3634, 0.1728, 0.773], ["Al", 0.6847, 0.5679, 0.8347], ["Si", 0.679, 0.4522, 0.3041], ["O", 0.1927, 0.2806, 0.26], ["O", 0.4681, 0.3101, 0.4825], ["Si", 0.3617, 0.9436, 0.5672], ["O", 0.3928, 0.6507, 0.6347], ["Al", 0.7454, 0.804, 0.7706], ["O", 0.8372, 0.5476, 0.8068], ["N", 0.9567, 0.6989, 0.4689], ["O", 0.8269, 0.1988, 0.7633], ["N", 0.3548, 0.8397, 0.3965], ["Al", 0.3612, 0.0007, 0.4148], ["N", 0.1847, 0.6997, 0.6619], ["O", 0.3757, 0.0839, 0.5499], ["O", 0.8976, 0.7276, 0.3225], ["O", 0.2314, 0.2286, 0.5241], ["O", 0.57, 0.9179, 0.3284], ["Si", 0.4075, 0.8704, 0.335], ["Al", 0.5888, 0.9907, 0.5004], ["O", 0.3381, 0.7463, 0.2968], ["O", 0.9736, 0.0763, 0.4675], ["N", 0.7011, 0.9069, 0.4963], ["Al", 0.3034, 0.3468, 0.5774], ["Al", 0.8062, 0.6314, 0.5811], ["N", 0.4418, 0.9451, 0.6201], ["N", 0.5109, 0.8106, 0.8862], ["Al", 0.567, 0.7198, 0.8492], ["Al", 0.7956, 0.1463, 0.3753], ["Al", 0.2215, 0.3834, 0.3978], ["O", 0.838, 0.4824, 0.3137], ["O", 0.5527, 0.7027, 0.3789], ["N", 0.5341, 0.7183, 0.7767], ["O", 0.1858, 0.6813, 0.4806], ["O", 0.1166, 0.3494, 0.4521], ["Si", 0.9863, 0.8236, 0.7147], ["Al", 0.0026, 0.6632, 0.3037], ["Al", 0.8389, 0.9627, 0.2579], ["O", 0.5653, 0.1464, 0.7161], ["O", 0.8609, 0.8307, 0.2344], ["Al", 0.0574, 0.6758, 0.5192], ["O", 0.698, 0.5722, 0.2635], ["N", 0.0501, 0.7302, 0.7444], ["O", 0.1399, 0.8987, 0.3754], ["O", 0.6594, 0.176, 0.3623], ["O", 0.4686, 0.0574, 0.8925], ["O", 0.1942, 0.8285, 0.5648], ["Al", 0.4571, 0.0026, 0.6837], ["O", 0.1939, 0.0754, 0.3017], ["H", 0.3072, 0.2358, 0.2292], ["H", 0.261, 0.3709, 0.2725], ["H", 0.6435, 0.9633, 0.2343], ["H", 0.4499, 0.2519, 0.2346], ["H", 0.9334, 0.4, 0.8904], ["H", 0.4659, 0.4841, 0.8877], ["H", 0.4743, 0.1312, 0.8728], ["H", 0.4907, 0.785, 0.9232]]}, "structure_after_r2scan": {"lattice_angstrom": [[11.424, 0.0, 0.0], [-5.712, 9.894, 0.0], [0.0, 0.0, 26.463]], "sites_fractional": [["W", 0.1123, 0.6732, 0.0605], ["Se", 0.7793, 0.3411, 0.997], ["Se", 0.7783, 0.3393, 0.1235], ["W", 0.2795, 0.0066, 0.0601], ["Se", 0.9455, 0.6733, 0.9975], ["Se", 0.9457, 0.6738, 0.1238], ["W", 0.1122, 0.1728, 0.0602], ["Se", 0.7786, 0.839, 0.9971], ["Se", 0.7789, 0.8412, 0.1231], ["W", 0.2767, 0.5045, 0.0609], ["Se", 0.9459, 0.1736, 0.997], ["Se", 0.9454, 0.1727, 0.1233], ["W", 0.4448, 0.8394, 0.0602], ["Se", 0.1119, 0.5064, 0.9973], ["Se", 0.1111, 0.506, 0.1239], ["W", 0.4455, 0.3397, 0.0611], ["Se", 0.1124, 0.0063, 0.9972], ["Se", 0.1134, 0.0073, 0.1238], ["W", 0.613, 0.6728, 0.0609], ["Se", 0.2793, 0.3397, 0.9975], ["Se", 0.2777, 0.3387, 0.1237], ["W", 0.779, 0.0066, 0.0598], ["Se", 0.4443, 0.6697, 0.999], ["Se", 0.4449, 0.6724, 0.1238], ["W", 0.6123, 0.1737, 0.0597], ["Se", 0.2786, 0.8395, 0.997], ["Se", 0.2791, 0.84, 0.1235], ["W", 0.7789, 0.5067, 0.0606], ["Se", 0.4454, 0.1747, 0.9971], ["Se", 0.4466, 0.172, 0.1231], ["W", 0.9459, 0.8405, 0.0605], ["Se", 0.6119, 0.5062, 0.9978], ["Se", 0.6124, 0.5062, 0.1242], ["W", 0.9454, 0.3399, 0.0603], ["Se", 0.6121, 0.0068, 0.997], ["Se", 0.6116, 0.0065, 0.1225], ["O", 0.8319, 0.969, 0.7571], ["O", 0.1652, 0.4536, 0.6712], ["Al", 0.5353, 0.5882, 0.6223], ["O", 0.3537, 0.5082, 0.3068], ["O", 0.1521, 0.2871, 0.6016], ["O", 0.9755, 0.2673, 0.5236], ["Si", 0.8022, 0.7304, 0.2789], ["Al", 0.5015, 0.615, 0.4381], ["Al", 0.8721, 0.5142, 0.454], ["O", 0.4066, 0.2917, 0.2115], ["O", 0.6996, 0.4582, 0.8791], ["O", 0.8507, 0.0189, 0.5854], ["O", 0.6821, 0.1124, 0.546], ["Al", 0.1034, 0.7579, 0.621], ["O", 0.7432, 0.5332, 0.5275], ["O", 0.0206, 0.8241, 0.6548], ["O", 0.7673, 0.0433, 0.2334], ["O", 0.8309, 0.7437, 0.726], ["O", 0.1676, 0.2379, 0.3625], ["Al", 0.0612, 0.8709, 0.4319], ["O", 0.2868, 0.1793, 0.681], ["O", 0.4316, 0.8647, 0.5294], ["N", 0.1935, 0.5626, 0.5724], ["O", 0.8812, 0.8447, 0.4396], ["Al", 0.5062, 0.9504, 0.8612], ["N", 0.6605, 0.2797, 0.8017], ["N", 0.5492, 0.9654, 0.7951], ["Si", 0.2374, 0.5949, 0.635], ["Al", 0.941, 0.1332, 0.7493], ["Al", 0.2826, 0.6795, 0.4266], ["Si", 0.9344, 0.5632, 0.7542], ["O", 0.5329, 0.0631, 0.4561], ["O", 0.075, 0.284, 0.7854], ["Al", 0.532, 0.1734, 0.3297], ["Al", 0.5154, 0.8315, 0.6338], ["N", 0.3858, 0.0031, 0.3261], ["N", 0.3513, 0.4265, 0.735], ["O", 0.5997, 0.2989, 0.2841], ["O", 0.8224, 0.7807, 0.5488], ["Si", 0.1296, 0.1664, 0.3076], ["O", 0.974, 0.6424, 0.5798], ["O", 0.0779, 0.9746, 0.7387], ["Al", 0.949, 0.4278, 0.3448], ["O", 0.8276, 0.5141, 0.7082], ["O", 0.9721, 0.0645, 0.2989], ["Al", 0.9691, 0.3502, 0.4573], ["Al", 0.1736, 0.3745, 0.7326], ["N", 0.4096, 0.446, 0.4108], ["Si", 0.4854, 0.8275, 0.7594], ["O", 0.6342, 0.6123, 0.4694], ["O", 0.9638, 0.4706, 0.4112], ["O", 0.0136, 0.479, 0.7614], ["Si", 0.6622, 0.8541, 0.3538], ["O", 0.6186, 0.5391, 0.7721], ["O", 0.4683, 0.4966, 0.5552], ["Al", 0.9554, 0.3378, 0.8011], ["O", 0.087, 0.5607, 0.3114], ["N", 0.9281, 0.3079, 0.6147], ["Si", 0.7533, 0.8795, 0.5566], ["N", 0.8859, 0.3553, 0.8598], ["O", 0.9438, 0.2774, 0.346], ["Al", 0.6627, 0.1366, 0.7722], ["Si", 0.3911, 0.3356, 0.691], ["O", 0.0433, 0.2202, 0.6948], ["O", 0.2438, 0.0101, 0.4574], ["Al", 0.7021, 0.5569, 0.6983], ["Al", 0.8104, 0.7081, 0.4848], ["Si", 0.0549, 0.3014, 0.6419], ["O", 0.3169, 0.7372, 0.7552], ["O", 0.623, 0.7872, 0.5968], ["O", 0.7479, 0.7507, 0.8337], ["Al", 0.3361, 0.1515, 0.5001], ["Al", 0.2527, 0.0675, 0.7321], ["Al", 0.0165, 0.4209, 0.5604], ["Si", 0.8344, 0.9602, 0.4488], ["Si", 0.5018, 0.5684, 0.7473], ["O", 0.8091, 0.2128, 0.4403], ["O", 0.4767, 0.197, 0.3946], ["O", 0.5305, 0.8826, 0.6997], ["Al", 0.5399, 0.2638, 0.7547], ["N", 0.6063, 0.4716, 0.3529], ["Al", 0.6531, 0.2189, 0.4268], ["Al", 0.837, 0.162, 0.5707], ["Si", 0.2133, 0.7666, 0.7216], ["O", 0.2349, 0.5443, 0.3844], ["O", 0.5333, 0.5545, 0.8645], ["Al", 0.2553, 0.5849, 0.3173], ["Al", 0.5721, 0.4689, 0.5119], ["O", 0.7279, 0.8148, 0.3053], ["O", 0.7034, 0.3938, 0.4373], ["Si", 0.2132, 0.948, 0.3179], ["Al", 0.527, 0.3707, 0.4113], ["O", 0.6967, 0.5818, 0.6284], ["O", 0.9561, 0.4707, 0.5061], ["N", 0.7734, 0.9775, 0.3927], ["Al", 0.0919, 0.221, 0.4974], ["O", 0.4052, 0.407, 0.6358], ["O", 0.2996, 0.9375, 0.7131], ["O", 0.5477, 0.3717, 0.7025], ["O", 0.1456, 0.8189, 0.281], ["O", 0.3949, 0.6535, 0.4717], ["Al", 0.3166, 0.6815, 0.5237], ["Si", 0.7665, 0.3946, 0.8427], ["Al", 0.4823, 0.5243, 0.3461], ["O", 0.5754, 0.6209, 0.6915], ["O", 0.3733, 0.1754, 0.7731], ["Al", 0.6954, 0.5718, 0.8356], ["Si", 0.6883, 0.4545, 0.3038], ["O", 0.1863, 0.2788, 0.2623], ["O", 0.4778, 0.3114, 0.4826], ["Si", 0.3729, 0.9454, 0.5672], ["O", 0.4021, 0.6514, 0.6354], ["Al", 0.7541, 0.8044, 0.7703], ["O", 0.8475, 0.5501, 0.807], ["N", 0.9677, 0.7013, 0.4691], ["O", 0.8347, 0.1984, 0.7638], ["N", 0.3622, 0.8395, 0.3979], ["Al", 0.3753, 0.0038, 0.4144], ["N", 0.1933, 0.6999, 0.6623], ["O", 0.3854, 0.0847, 0.5493], ["O", 0.9052, 0.73, 0.3196], ["O", 0.2404, 0.229, 0.5243], ["O", 0.5785, 0.9203, 0.3303], ["Si", 0.4161, 0.8711, 0.3365], ["Al", 0.5999, 0.992, 0.5002], ["O", 0.3481, 0.7476, 0.2983], ["O", 0.9822, 0.0746, 0.4682], ["N", 0.71, 0.9065, 0.4963], ["Al", 0.3128, 0.3473, 0.5777], ["Al", 0.8153, 0.6319, 0.5814], ["N", 0.4511, 0.9464, 0.6206], ["N", 0.5204, 0.8145, 0.8859], ["Al", 0.5792, 0.7235, 0.8505], ["Al", 0.8067, 0.1477, 0.3747], ["Al", 0.2313, 0.3841, 0.3973], ["O", 0.8475, 0.4854, 0.3133], ["O", 0.5614, 0.704, 0.3792], ["N", 0.5428, 0.7193, 0.7774], ["O", 0.1959, 0.6817, 0.482], ["O", 0.1261, 0.3496, 0.4519], ["Si", 0.9963, 0.8241, 0.7155], ["Al", 0.0123, 0.6673, 0.3024], ["Al", 0.8498, 0.9673, 0.2568], ["O", 0.5744, 0.1479, 0.7167], ["O", 0.8643, 0.8326, 0.2322], ["Al", 0.0676, 0.6784, 0.5193], ["O", 0.7052, 0.5721, 0.2625], ["N", 0.0594, 0.7298, 0.7447], ["O", 0.1386, 0.8951, 0.374], ["O", 0.6718, 0.1794, 0.3621], ["O", 0.4545, 0.0482, 0.8899], ["O", 0.2048, 0.8308, 0.5652], ["Al", 0.4665, 0.0039, 0.6842], ["O", 0.2091, 0.0808, 0.3009], ["H", 0.3266, 0.2741, 0.2305], ["H", 0.2545, 0.3698, 0.2739], ["H", 0.6893, 0.003, 0.2119], ["H", 0.4716, 0.2953, 0.2358], ["H", 0.9388, 0.3941, 0.8921], ["H", 0.496, 0.5016, 0.8947], ["H", 0.4532, 0.1206, 0.8718], ["H", 0.4961, 0.7862, 0.9224]]}, "definitions": "The barrier for holes is the channel's valence edge less the insulator's, and that for electrons is the insulator's conduction edge less the channel's. By our own rule, the glass's valence edge passes over one filled level for every 20 anions, which in oxides usually puts it 0.2 to 0.7 eV under the highest, and with nitrogen can put it further. Its conduction edge passes over up to as many empty levels that are spread over fewer than ten atoms.", "run_times": ["r²SCAN and HSE06 on the channel in our DFT code, 2 runs (3 to 12 atoms): 24 to 45 s each on 16 vCPUs (AMD EPYC, Intel Xeon).", "melt, quench and vibrations of the glass with PET-MAD, 6 runs (125 atoms): 2,406 to 3,298 s each on 4 vCPUs (AMD EPYC).", "r²SCAN relaxation of the glass in our DFT code, 6 runs (125 atoms): 117 to 375 s each on 16 vCPUs (AMD EPYC, Intel Xeon).", "levels of the glass in our DFT code, once with HSE06 and twice with dielectric-dependent PBE0, 6 runs (125 atoms): 243 to 320 s each on 16 vCPUs (AMD EPYC, Intel Xeon).", "melt and quench of the film with PET-MAD, 16 runs (162 atoms): 1,344 to 4,142 s each on 4 vCPUs (AMD EPYC, Intel Xeon).", "relaxation of the sheet on the film with PET-MAD and D3, 16 runs (198 atoms): 381 to 976 s each on 4 vCPUs (AMD EPYC).", "r²SCAN+rVV10 relaxation of the stack in our DFT code, 16 runs (198 atoms): 73 to 324 s each on 16 vCPUs (AMD EPYC, Intel Xeon)."]}